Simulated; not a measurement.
{"formula": "Cs3AlGe2O7", "space_group": "C2/c", "property": "orbital make-up of the electronic states", "method": {"name": "r²SCAN, with Löwdin's projections of the states", "program": "our DFT code", "known_error": "In our tests on 61 crystals, our DFT code and VASP agreed within 0.05 eV on a centre and 1 point on a share nine times in ten, but another choice of orbitals often changes a share by 10 to 60% of itself, and typically moves a centre by 0.1 eV, or by 0.3 for an early metal's d and 0.7 for a metal's p."}, "notes": ["Our DFT code projects the states on free atoms' orbitals, made orthogonal by Löwdin's method, and our own script averages over energy, so counts and shares are approximate.", "A shell's centre is the mean energy of the middle 80% of its filled states, over all its element's atoms, and its marks are the means around their 10% and 90% points. Its count includes its share of the bonds, so a formally empty shell has one too.", "What a shell has below the lowest energy that is counted, as in the 2s bands of N, O and F, is left out, so its count can be short.", "Energies are from the valence-band top, and states are counted down to −12 eV, or −17 for Cs 5p and Ge 4s. A shell may have gaps between its marks, so its centre is a mean and needn't be a level. Weight in a distant band can pull a mark far out, and the centre too.", "The shares of the highest filled and the lowest empty state are means over any states that are degenerate with them. Those within 0.3 eV can differ, since a flatter band nearby can outweigh that state.", "The empty d shell of Cs isn't projected on, so the other atoms' shares take in part of that weight.", "These states are calculated without spin–orbit coupling, which would split Cs 5p.", "The remaining notes are on the crystal's structure and ground state.", "The gap in r²SCAN is typically 20 to 30% too narrow, by our tests."], "caution": "Some of these results are doubtful; see the notes after them.", "values": {"filled_shells": {"Cs 5p": {"electrons_per_atom": 5.9, "centre_eV": -6.61, "lower_mark_eV": -7.1, "upper_mark_eV": -5.9}, "Al 3p": {"electrons_per_atom": 0.7, "centre_eV": -3.57, "lower_mark_eV": -6.7, "upper_mark_eV": -1.5}, "Ge 4s": {"electrons_per_atom": 0.6, "centre_eV": -6.91, "lower_mark_eV": -10.8, "upper_mark_eV": -4.5}, "Ge 4p": {"electrons_per_atom": 1.0, "centre_eV": -3.74, "lower_mark_eV": -6.3, "upper_mark_eV": -1.3}, "O 2p": {"electrons_per_atom": 5.1, "centre_eV": -1.91, "lower_mark_eV": -5.3, "upper_mark_eV": -0.2}}, "shares_within_0.3_eV_of_the_valence_band_top_percent": {"O 2p": 94, "Ge 4p": 1, "the rest": 5}, "shares_within_0.3_eV_of_the_conduction_band_bottom_percent": {"Ge 4s": 10, "O 2p": 9, "Ge 4p": 1, "the rest": 79}, "shares_of_the_highest_filled_state_percent": {"O 2p": 95, "Ge 4p": 1, "the rest": 4}, "shares_of_the_lowest_empty_state_percent": {"Ge 4s": 9, "O 2p": 7, "Ge 4p": 1, "the rest": 83}}, "structure": {"cell": {"a": 9.684, "b": 17.272, "c": 7.657, "beta": 126.72}, "sites": [["Cs", "4e", 0, 0.0125, 0.25], ["Cs", "8f", 0.2112, 0.1956, 0.7307], ["Al", "4e", 0, 0.4415, 0.25], ["Ge", "8f", 0.1618, 0.4009, 0.7388], ["O", "4e", 0, 0.6444, 0.25], ["O", "8f", 0.1005, 0.3788, 0.476], ["O", "8f", 0.1403, 0.1361, 0.0607], ["O", "8f", 0.158, 0.4979, 0.2661]], "relaxed_in": "r²SCAN", "starting_structure": "a measured one from the Crystallography Open Database"}, "ground_state": {"method": "r²SCAN", "program": "our DFT code", "energy_above_hull_meV_per_atom": 0, "magnetic_order": "none"}, "notes_on_the_results": {"notes": ["The highest energy at which Cs 5p holds most of the states is −6.03 eV, with no empty range between that and the next filled states.", "The rest of the states lies in shells that aren't named, such as most elements' outer s, or in no orbital, as between the atoms. At the conduction-band bottom it is so large that the named shells are a poor description. Most metals' empty p shells aren't projected on, so their neighbours' counts and shares take in part of that weight."]}, "run_times": {"this_property": ["Our DFT code, r²SCAN single point with density of states (26 atoms, 4×4×4 k-mesh, 8×8×8 k-mesh for the density of states): 71 s on 16 vCPUs (AMD EPYC)."]}}